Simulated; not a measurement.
{"formula": "Ag5Sb3", "space_group": "Cmmm", "property": "Mössbauer parameters", "of": {"nucleus": "121Sb"}, "method": {"name": "r²SCAN", "program": "dft", "known_error": "In our tests its isomer shifts missed 16 measured ones by 0.5 mm/s on average, and its quadrupole couplings missed 83 measured ones of various elements, three of them Sb's, by 10% in the median."}, "notes": ["The parameters are for atoms at rest. Velocities are for the γ ray of 37.13 keV. The coupling is eQVzz, for the ground level's tabulated quadrupole moment Q of −543 mb (Stone, IAEA, INDC(NDS)-0833, 2021). A site's number counts its element's sites in the structure's order.", "The isomer shift is against InSb, from the density at the nucleus by a straight line that is fitted to the measured shifts of 16 sites. In our tests that line put InSb itself at +0.47 mm/s, and not at zero. How well it ranks similar crystals hasn't been tested.", "Spin–orbit coupling is left out, which can move the gradients at and beside Sb. In our tests it moved some heavy elements' by next to nothing, and Bi's in Bi₂Se₃ by over half."], "structure": {"cell": {"a": 8.681, "b": 9.024, "c": 4.299}, "sites": [["Ag", "2a", 0, 0, 0], ["Ag", "4e", 0.25, 0.25, 0], ["Ag", "4h", 0.2466, 0, 0.5], ["Sb", "2b", 0.5, 0, 0], ["Sb", "4j", 0, 0.2266, 0.5]], "relaxed_in": "r²SCAN", "starting_structure": "a calculated one from the Alexandria database"}, "values": {"sites": {"Sb1": {"isomer_shift_mm_per_s": -3.81, "quadrupole_coupling_mm_per_s": -4.93, "Vzz_1e21_V_per_m2": 11.3, "asymmetry": 0.73, "Vzz_axis": "along b"}, "Sb2": {"isomer_shift_mm_per_s": -2.7, "quadrupole_coupling_mm_per_s": -2.88, "Vzz_1e21_V_per_m2": 6.57, "asymmetry": 0.47, "Vzz_axis": "along b"}}, "mean_isomer_shift_mm_per_s": -3.07}, "ground_state": {"method": "r²SCAN", "program": "dft", "energy_above_hull_meV_per_atom": 145, "magnetic_order": "none"}, "notes_on_the_results": {"notes": ["By Löwdin's projections, Sb1's valence shell holds 1.89 s and 3.50 p electrons, of which the p orbital along the axis of Vzz holds 1.04 electrons, and the two across it 1.23 each on average; Sb2's valence shell holds 1.85 s and 3.72 p electrons, of which the p orbital along the axis of Vzz holds 1.16 electrons, and the two across it 1.28 each on average. These counts move charge from anions to cations, so they compare only between sites with like neighbours, and to about 0.03 electron. In our tests an imbalance of under 0.2 electron followed the gradient poorly. In a few test crystals an s electron was worth about −19 mm/s of shift, and a p electron +1."]}, "run_times": {"this_property": ["r²SCAN single point with electric field gradients, 2 runs (8 atoms): 8 s (1,100 k-points) and 16 s (2,420 k-points) on 16 vCPUs (AMD EPYC).", "r²SCAN single point (8 atoms, 512 k-points): 50 s on 4 vCPUs (Intel Xeon).", "Together these used 9.7 vCPU-minutes."]}}